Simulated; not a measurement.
{"formula": "NaGa2I8", "space_group": "C2/m", "property": "magnetic ground state among collinear orders", "method": {"name": "r²SCAN+rVV10", "program": "dft", "known_error": "On oxides and halides that come out as metals without a U in our tests, it told rightly whether a magnet has a net moment or is an antiferromagnet in 25 of 44, and gave moments to 32 of 38 that have no magnetic order. Its competing phases and elements may have used any of our builds. Put on one zero, their energies agreed within 0.13 meV per atom in nine of ten, but about one magnetic run in fifty ended in another state."}, "notes": ["The moments are spins alone, and a site's is that within a sphere whose radius is about 0.4 of its atom's shortest bond.", "A label such as I1 counts that element's sites, in the structure's order.", "The polarisation is averaged over about 0.1 eV.", "The values leave out spin–orbit coupling.", "Without a U, r²SCAN+rVV10 can turn an insulating oxide or halide with moments into a metal.", "r²SCAN+rVV10 can give a metal moments that are too large, or that the real one lacks, and can choose the wrong order."], "caution": "Some of these results are doubtful; see the notes after them.", "values": {"magnetic_order": "ferromagnetic", "kind_of_order_is_decided_in_this_method": false, "net_moment_μB_per_formula_unit": 0.71, "magnetisation_T": 0.019, "site_moments_μB": {"I1": 0.09, "I2": 0.1}, "spin_polarisation_at_fermi_level_percent": 8, "list_of_orders": [{"order": "parallel spins", "energy_meV_per_magnetic_atom": -4.0}, {"order": "no moments", "energy_meV_per_magnetic_atom": 0}]}, "structure": {"cell": {"a": 15.746, "b": 7.848, "c": 7.107, "beta": 91.74}, "sites": [["Na", "2a", 0, 0, 0], ["Ga", "4i", 0.166, 0, 0.6195], ["I", "4i", 0.1755, 0, 0.2578], ["I", "4i", 0.3186, 0, 0.7574], ["I", "8j", 0.0858, 0.2604, 0.7357]], "relaxed_in": "r²SCAN+rVV10", "starting_structure": "a calculated one from the Alexandria database"}, "ground_state": {"method": "r²SCAN+rVV10", "program": "dft", "energy_above_hull_meV_per_atom": 61}, "notes_on_the_results": {"notes": ["By their coarse meshes of k-points, the list's energies can be several meV off.", "The crystal's relaxation moved far from the starting structure.", "The magnetic order is undecided, since a rougher run with opposed spins, which are slight within the atomic spheres, ended near or below parallel spins and wasn't followed up. The values are for the lowest of the other states.", "No state is clearly lower than this one, of those found from seven collinear starts. The list's distances and energies, per magnetic atom, are from rougher runs with fewer k-points, on the structure relaxed from parallel spins. With the two compared states relaxed and with the full k-points, the best other state lies 4.9 meV per magnetic atom higher. One rougher run, whose opposed spins are slight within the atomic spheres, ended 0.2 meV per magnetic atom below parallel spins, and isn't counted among the other states. So parallel spins may lead by less or not at all. The atoms that count as magnetic here are half of the I.", "The ground state's Fermi level lies about 0.4 eV below a gap of about 1.9 eV, with 1 hole between them for every 11 atoms. It isn't a half-metal: the majority spin has a gap of 2.17 eV, but the Fermi level lies 0.10 eV below it.", "Its states at the Fermi level have no value with spin–orbit coupling, since the ground state and the further runs with it and without it don't all have the same net moment, which may or may not be the coupling's doing."]}}